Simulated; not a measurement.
{"formula": "LaRhPtGa2", "space_group": "P4/nmm", "property": "relaxed structure and formation energy", "method": {"name": "r²SCAN", "program": "dft", "known_error": "On alloys and other crystals with few anions or none in our tests, it missed measured formation enthalpies by 0.05 eV per atom and volumes by 1.5% on average. Its competing phases and elements may have used any of our builds. Put on one zero, their energies agreed within 0.13 meV per atom in nine of ten, but about one magnetic run in fifty ended in another state."}, "notes": ["A learned potential took the relaxation's first steps, and DFT finished it. No distortion of lower symmetry was looked for, except any that an order of spins or orbitals brings, so the crystal may be unstable against one.", "The values with spin–orbit coupling rest on a further run, with no atom moved. All the others leave it out.", "The hull is built from a list of measured and predicted phases of these elements, in the same method. Most of those were relaxed by a learned potential and then loosely by DFT, which in a few left the potential's cell as it was.", "In our tests the cohesive energies of 22 transition metals missed by 0.4 eV per atom on average, and a compound carries its elements' errors in proportion.", "The states at the Fermi level are averaged over about 0.1 eV.", "A label such as Ga1 counts that element's sites, in the structure's order.", "The formation energy is relative to double hcp La, fcc Rh, fcc Pt and α-Ga.", "Our list of phases has no other structure of this formula, so none was compared."], "values": {"formation_energy_eV_per_atom": -1.026, "energy_above_hull_meV_per_atom": 0, "cohesive_energy_eV_per_atom": 5.17, "band_gap_eV": 0.0, "states_at_fermi_level_per_eV_per_atom": 0.43, "unenhanced_sommerfeld_coefficient_mJ_per_K2_per_mol_of_atoms": 1.0, "density_g_per_cm3": 10.0, "volume_Å3_per_atom": 19.13, "magnetic_order": "none", "formation_energy_with_spin_orbit_eV_per_atom": -1.019, "band_gap_with_spin_orbit_eV": 0.0, "states_at_fermi_level_with_spin_orbit_per_eV_per_atom": 0.42, "dimensions_of_bonding": 3, "is_polar": false, "nearest_neighbours_Å": {"Rh–Ga": 2.49, "Pt–Ga": 2.51, "La–Rh": 3.27}, "neighbours": {"La": "4 Rh at 3.27 Å, 8 Ga (4 at 3.33 and 4 at 3.39 Å) and 4 Pt at 3.34 Å", "Rh": "4 Ga at 2.49 Å, 4 Rh at 3.09 Å and 4 La at 3.27 Å", "Pt": "5 Ga (1 at 2.51 and 4 at 2.55 Å) and 4 La at 3.34 Å", "Ga1": "4 Pt at 2.55 Å, 4 Ga at 3.09 Å and 4 La at 3.39 Å", "Ga2": "4 Rh at 2.49 Å, 1 Pt at 2.51 Å and 4 La at 3.33 Å"}, "lowest_mixture_of_other_formulas": [{"formula": "La2RhPt3Ga4", "space_group": "P-4m2", "share_of_atoms": 0.667, "formation_energy_eV_per_atom": -1.055, "structure_is_from": "Alexandria"}, {"formula": "LaRh2Ga2", "space_group": "I4/mmm", "share_of_atoms": 0.333, "formation_energy_eV_per_atom": -0.9, "structure_is_from": "OQMD"}], "energy_above_that_mixture_meV_per_atom": -23}, "structure": {"origin_choice": 2, "cell": {"a": 4.368, "c": 10.03}, "sites": [["La", "2c", 0.25, 0.25, 0.2421], ["Rh", "2a", 0.75, 0.25, 0], ["Pt", "2c", 0.25, 0.25, 0.6316], ["Ga", "2b", 0.75, 0.25, 0.5], ["Ga", "2c", 0.25, 0.25, 0.8817]], "relaxed_in": "r²SCAN", "before_relaxation": {"source": "a calculated one from the Open Quantum Materials Database", "space_group": "P4/nmm", "origin_choice": 2, "cell": {"a": 4.386, "c": 10.135}, "sites": [["La", "2c", 0.25, 0.25, 0.2423], ["Rh", "2a", 0.75, 0.25, 0], ["Pt", "2c", 0.25, 0.25, 0.6325], ["Ga", "2b", 0.75, 0.25, 0.5], ["Ga", "2c", 0.25, 0.25, 0.881]]}}, "notes_on_the_results": {"notes": ["The relaxed crystal is itself among the listed phases, one from OQMD.", "No lower state came from starting with parallel or opposed spins."]}, "run_times": {"relaxation_and_ground_state": ["The learned potential PET-MAD, first guess at the structure, which DFT may not use (10 atoms): 10 s on 4 vCPUs (AMD EPYC).", "r²SCAN single point, 8 runs (10 atoms): from 8 s (192 k-points, light settings) to 20 s (192 k-points, spin-polarised, light settings) on 4 vCPUs (AMD EPYC), summing to 1.9 min.", "r²SCAN single point, 4 runs (20 atoms, spin-polarised, light settings): from 13 s (98 k-points) to 27 s (96 k-points) on 16 vCPUs (AMD EPYC), summing to 71 s.", "r²SCAN relaxation (10 atoms, 196 k-points, 5 steps): 21 s on 4 vCPUs (AMD EPYC).", "r²SCAN relaxation (10 atoms, 486 k-points, 5 steps): 13 s on 16 vCPUs (AMD EPYC).", "r²SCAN single point with band energies (10 atoms, 256 k-points, bands at 126 k-points): 14 s on 16 vCPUs (AMD EPYC).", "r²SCAN single point with density of states (10 atoms, 147 k-points, 1,176-point k-mesh for the density of states): 6 s on 16 vCPUs (AMD EPYC).", "r²SCAN+SOC single point with density of states (10 atoms, 147 k-points, 1,176-point k-mesh for the density of states): 37 s on 16 vCPUs (AMD EPYC).", "Together these used 47 vCPU-minutes."]}}